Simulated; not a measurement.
{"formula": "Ho5Sb3", "space_group": "P6_3/mcm", "property": "plasma frequency and Fermi velocity", "method": {"name": "r²SCAN+rVV10", "program": "Our DFT code and BoltzTraP2 26.3.1", "known_error": "In our tests on 28 metals, its plasma frequencies missed the measured ones by 13% in the median and were mostly too high, most of all in the magnets Fe and FeSn, at 1.7 and 2.6 times the measured."}, "notes": ["BoltzTraP2 interpolated the bands from 720 irreducible k-points. The sums over the Fermi surface are at 300 K, without spin–orbit coupling. The plasma frequency is Drude's, unscreened. All electrons are taken to have one mean free path λ, which isn't calculated. Correlations that make electrons heavier are left out.", "These are the figures of the magnetic order that is given, and can change much with that order.", "The remaining notes are on the crystal's structure and ground state.", "Ho is calculated as trivalent, with its 4f electrons held in the core, so their moment and levels are left out. Its PAW file is pslibrary's, regenerated with an added f projector that was set by agreement with VASP.", "The ground state's values with spin–orbit coupling are our DFT code's without it, plus the changes that VASP finds in r²SCAN, since our DFT code can't add it with our PAW files that hold 4f electrons in the core."], "caution": "The crystal's structure or ground state is in some doubt; see the notes after the results.", "structure": {"cell": {"a": 8.867, "c": 6.207}, "sites": [["Ho", "4d", "1/3", "2/3", 0], ["Ho", "6g", 0.2475, 0, 0.25], ["Sb", "6g", 0.6121, 0, 0.25]], "relaxed_in": "r²SCAN+rVV10", "starting_structure": "a calculated one from the Materials Project"}, "values": {"plasma_frequency_eV": 2.7, "rms_fermi_velocity_1e5_m_per_s": 3.32, "resistivity_times_mean_free_path_1e-16_ohm_m2": 24.6, "lowest_plasma_frequency_eV": 2.26, "highest_plasma_frequency_eV": 3.42, "resistivity_times_mean_free_path_along_best_axis_1e-16_ohm_m2": 16.6, "resistivity_times_mean_free_path_along_worst_axis_1e-16_ohm_m2": 32.4, "spin_polarisation_of_current_percent": 12}, "ground_state": {"method": "r²SCAN+rVV10", "program": "our DFT code", "energy_above_hull_meV_per_atom": 0, "magnetic_order_without_4f_moments": "ferromagnetic", "kind_of_order_is_decided_in_this_method": false}, "notes_on_the_results": {"notes": ["The plasma frequency is 2.26 eV in the ab plane and 3.42 along c, with a root mean square of 2.70.", "The resistivity times λ is 32.4 × 10⁻¹⁶ Ω m² in the ab plane and 16.6 along c, with a harmonic mean of 24.6.", "The mean plasma frequency is 2.02 eV for the majority spin and 1.80 eV for the minority spin, which add in squares. In these sums the two spins have 0.29 and 0.38 states per eV and atom, with root-mean-square velocities of 3.76 and 2.93 × 10⁵ m/s. With one relaxation time, the current's spin polarisation is 12%, in favour of the majority spin.", "The remaining notes are on the crystal's structure and ground state.", "Learned potentials relaxed some other structures of this formula and put them higher, and DFT didn't calculate them, so one may still be lower.", "The magnetic order is undecided, since a rougher run with opposed spins, which are slight within the atomic spheres, ended near or below parallel spins and wasn't followed up. DFT often gives a metal weak moments, outside its 4f shells, that the real one lacks, so this one's may not be real."]}, "run_times": {"this_property": ["Our DFT code, r²SCAN+rVV10 single point with band energies, 10 runs (16 atoms, 288 k-points, spin-polarised): from 42 s (bands at 30 k-points) to 2.0 min (bands at 360 k-points) on 16 vCPUs (AMD EPYC), summing to 14 min.", "BoltzTraP2, band interpolation and Boltzmann transport, 5 runs (16 atoms, 16 bands): from 4 s (128 irreducible k-points) to 12 s (720 irreducible k-points) on 4 vCPUs (AMD EPYC), summing to 34 s.", "Together these used 3.7 vCPU-hours."]}}